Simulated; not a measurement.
{"formula": "PtInSi", "space_group": "P4/nmm", "property": "electric field gradients and quadrupole couplings", "method": {"name": "r²SCAN", "program": "our DFT code", "known_error": "In our tests on 74 crystals, 83 quadrupole couplings of various elements lay typically 10% from the measured ones, and within 25% four times in five, though small ones can be far off."}, "notes": ["The gradients are for atoms at rest. Vzz is the tensor's principal value of largest size. A coupling is the size of eQVzz/h, for the isotope's tabulated quadrupole moment Q (Stone, IAEA, INDC(NDS)-0833, 2021). The gradients are calculated with harder PAW data than usual, which can change the gradients at elements other than Pt by about a tenth.", "Spin–orbit coupling is left out, which can move the gradients at and beside Pt and In. In our tests it moved some heavy elements' by next to nothing, and Bi's in Bi₂Se₃ by over half.", "The gradient at Pt is what is left of large parts that cancel. In our repeats of gradients over 0.3 × 10²¹ V/m² that passed our other checks, our DFT code's and VASP's sizes differed by over a quarter at 3 of 36 sites of Pd and 12 of 55 of Pt."], "caution": "Some of these results are doubtful; see the notes after them.", "structure": {"origin_choice": 2, "cell": {"a": 4.272, "c": 6.12}, "sites": [["Pt", "2c", 0.25, 0.25, 0.3029], ["In", "2a", 0.75, 0.25, 0], ["Si", "2b", 0.75, 0.25, 0.5]], "relaxed_in": "r²SCAN", "starting_structure": "a guess, made by putting other elements into another crystal's structure, and relaxing or resizing it with learned potentials"}, "values": {"sites": {"In": {"Vzz_1e21_V_per_m2": -1.12, "asymmetry": 0.0, "isotope": "115In", "quadrupole_coupling_size_MHz": 20.9, "highest_NQR_line_MHz": 3.48}, "Si": {"Vzz_1e21_V_per_m2": 0.22, "asymmetry": 0.0}}}, "ground_state": {"method": "r²SCAN", "program": "our DFT code", "energy_above_hull_meV_per_atom": 0, "magnetic_order": "none"}, "notes_on_the_results": {"notes": ["At Pt, a coarser mesh of k-points changes the gradient by 16%.", "By Löwdin's projections, Pt's d orbitals hold 8.95 electrons, and dxy + dx²−y² − (dxz + dyz)/2 − dz² is −0.06, with z along the axis of Vzz. These counts move charge from anions to cations, so they compare only between sites with like neighbours, and to about 0.03 electron. A positive imbalance makes Vzz more positive, but uneven p orbitals, which aren't counted, often outweigh it.", "At In and Si, a coarser mesh of k-points may change the gradient by up to a quarter, or by 0.04 × 10²¹ V/m² where it is small."]}, "run_times": {"this_property": ["Our DFT code, r²SCAN single point with electric field gradients (6 atoms, 3,528 k-points, 800 eV cutoff): 17 s on 16 vCPUs (AMD EPYC).", "Our DFT code, r²SCAN single point with electric field gradients (6 atoms, 1,694 k-points, 800 eV cutoff): 31 s on 4 vCPUs (AMD EPYC).", "Our DFT code, r²SCAN single point (6 atoms, 768 k-points): 12 s on 4 vCPUs (AMD EPYC).", "Together these used 7.4 vCPU-minutes."]}}